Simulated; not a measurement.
{"formula": "InGa7N8", "space_group": "Cm", "property": "a calculation that gave no result", "of": {"calculation": "a search for hops corrected by DFT", "settings": {"ion": "N", "by": "vacancy", "directions": 3}}, "method": {"name": "a search for hops corrected by DFT, for the crystal as relaxed in r²SCAN", "program": "UPET 0.3.1, and the DFT code"}, "notes": ["The remaining notes are on the crystal's structure and ground state.", "The gap in r²SCAN is typically 20 to 30% too narrow, by our tests."], "structure": {"cell": {"a": 10.509, "b": 6.455, "c": 7.669, "beta": 133.15}, "sites": [["In", "2a", 0, 0, 0], ["Ga", "2a", 0.0865, 0, 0.6668], ["Ga", "2a", 0.501, 0, 0.0054], ["Ga", "2a", 0.578, 0, 0.6665], ["Ga", "4b", 0.2498, 0.2524, 0.5026], ["Ga", "4b", 0.3363, 0.2496, 0.1729], ["N", "2a", 0.2018, 0, 0.0009], ["N", "2a", 0.2747, 0, 0.6686], ["N", "2a", 0.69, 0, 0.0039], ["N", "2a", 0.7544, 0, 0.6489], ["N", "4b", 0.0246, 0.2636, 0.1807], ["N", "4b", 0.4376, 0.2522, 0.5038]], "relaxed_in": "r²SCAN", "starting_structure": "an ordered model of a disordered alloy, made by putting other elements into a structure from the Materials Project or the Crystallography Open Database and relaxing it with the learned potential PET-OMat"}, "ground_state": {"method": "r²SCAN", "program": "dft", "energy_above_hull_meV_per_atom": 30, "magnetic_order": "none"}, "notes_on_the_results": {"notes": ["No barrier is given for N by vacancies in all three directions, since one candidate hop's saddle wasn't reached or wasn't sought, and the learned potential's rough energy halfway along it leaves open that this hop gives a lower path. The search ran in the learned potential PET-MAD, in a supercell of 64 atoms that repeats every 10.0 Å, with the crystal's lattice held. The vacancy is made by removing N³⁻, against a uniform background charge. A real vacancy may take a lower charge than that. As the potential relaxes it in this supercell, without DFT, the vacancy is lowest at N5. It is 0.02 eV higher at N4, 0.10 eV higher at N1, 0.99 eV higher at N6 and 0.99 eV higher at N2. In r²SCAN, N3 is the lowest, and N4 is 0.14 eV higher, N5 is 0.17 eV higher, N2 is 0.25 eV higher, N6 is 0.32 eV higher and N1 is 0.32 eV higher. Energies are counted from the vacancy's lowest form, and the potential's values, in the same supercell, are in brackets. Those come from structures that the potential relaxed and DFT didn't. The vacancy's hops calculated in r²SCAN are one from N5 to N2, of 3.22 Å along ⟨112⟩, with its saddle at 2.14 eV (4.32); one from N3 to N1, of 3.23 Å along b, at 2.29 eV (4.37); one from N1 to N6, of 3.21 Å along ⟨112⟩, at 2.36 eV (4.26); one from N1 to N6, of 3.25 Å along ⟨112⟩, at 2.49 eV (4.41); one from N3 to N5, of 3.23 Å, at 2.52 eV (4.51); one from N5 to N6, of 3.21 Å, at 2.56 eV (4.53); one from N4 to N6, of 3.23 Å, at 2.63 eV (4.68); one from N5 to N2, of 3.25 Å along ⟨112⟩, at 2.67 eV (4.67); one from N5 to N6, of 3.17 Å, at 2.76 eV (4.54); one from N4 to N5, of 3.43 Å along ⟨112⟩, at 2.85 eV (5.11); one from N5 to N1, of 3.06 Å, at 2.87 eV (3.73); one from N4 to N6, of 3.15 Å, at 2.87 eV (4.53); one from N4 to N5, of 3.03 Å along ⟨112⟩, at 3.18 eV (3.87). The potential's own energies, on structures that it relaxed and DFT didn't, give 4.51 eV in this supercell. Taken as they stand, DFT's give a path in all three directions at 2.76 eV. That figure fails a check, so it may be far off, and doesn't count as a value. In the supercell the potential has 4.37 eV for the saddle that limits its own easiest path, and on the same structures, with no atom moved, a second potential, PET-OMat, has 3.85 eV."]}, "run_times": {"this_calculation": ["The learned potential PET-MAD, relaxations and nudged elastic bands for a vacancy's hops (63 atoms, at least 27 paths, minima and saddles relaxed again with 319 atoms): 30 min on 16 vCPUs (AMD EPYC).", "The learned potential PET-MAD, finite-difference Hessian to precondition DFT's steps, 19 runs (63 atoms): 36 to 67 s each on 4 vCPUs (AMD EPYC), summing to 16 min.", "r²SCAN single point, 159 runs (63 atoms, 1 k-point, charged cell): 10 to 19 s each on 4 vCPUs (AMD EPYC), summing to 40 min.", "Together these used 12 vCPU-hours."]}}